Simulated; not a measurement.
{"formula": "CrRh2Cu", "space_group": "Pmmm", "property": "magnetocrystalline anisotropy and orbital moments", "method": {"name": "r²SCAN with spin–orbit coupling, in the projected form, by second variation, summed by tetrahedra", "program": "dft", "known_error": "On 20 ferromagnetic metals in our tests, given their measured structures and orders, it had the measured easy direction for 16 and the anisotropy constant within a factor of two for 10, but another order can reverse its sign. r²SCAN has no unique form for spins that can tilt. On 60 random magnets with small cells, in the DFT code but with smearing, older PAW data and coarser k-meshes, the spin–orbit part in its multicollinear form, which we trust less, differed from the projected form's by a median of 21%, and had the other sign for 6. In the projected form, second variation came within 10% of self-consistent runs for 56 of the 58 of those that had both."}, "notes": ["The anisotropy is for 0 K, and includes the dipolar energy. We haven't tested the orbital moments against measurements.", "The remaining notes are on the crystal's structure and ground state.", "r²SCAN puts the magnetic metals Cr, Fe and Co too low in energy beside many of their compounds, so one that has been made can seem unstable, most of all where that element is among its competing phases.", "r²SCAN can give a metal moments that are too large, or that the real one lacks, and can choose the wrong order."], "values": {"anisotropy_constant_MJ_per_m3": 0.57, "anisotropy_energy_meV_per_magnetic_atom": 0.19, "easy_axis": "c", "hard_axis": "a", "direction_is_clear_of_the_k_point_error": true, "orbital_moments_μB": {"spins along c": {"Cr": 0.019, "Cu": 0.005}, "spins along b": {"Cr": 0.001, "Cu": 0.003}}}, "structure": {"cell": {"a": 2.715, "b": 3.553, "c": 5.413}, "sites": [["Cr", "1a", 0, 0, 0], ["Rh", "2t", 0.5, 0.5, 0.2512], ["Cu", "1c", 0, 0, 0.5]], "relaxed_in": "r²SCAN", "starting_structure": "a calculated one from the Alexandria database"}, "ground_state": {"method": "r²SCAN", "program": "dft", "energy_above_hull_meV_per_atom": 51, "magnetic_order": "antiferromagnetic"}, "notes_on_the_results": {"notes": ["In the calculated order, spins are opposed in all of the Cr–Cr pairs at 2.71 Å and in all at 3.55 Å. The real crystal's pattern can be another.", "Spin–orbit coupling is added to the collinear state by second variation. In r²SCAN the spin moments within atomic spheres are Cr ±2.58, Cu ±0.04 μB.", "The easiest direction is c. Spins along b cost 0.185 meV per magnetic atom more, and along a, the hardest, 0.400. The barrier between the first two is K = 0.57 MJ/m³, to within about 0.07 from the k-points and how they are summed.", "In meV per magnetic atom, the energy along b less that along c is made of +0.184 from spin–orbit coupling in second variation with smearing, −0.011 from removing the smearing and +0.012 from the dipolar fields between the atoms (without a sample's shape). Half the change in each element's spin–orbit energy is Cr −0.075, Rh +0.266, Cu −0.021. That splits what two elements cause together equally between them, and would add up to the first part if second order were exact.", "Orbital moments are means over a site's atoms, projected on orthogonalised (Löwdin) atomic orbitals, in second variation, and positive where parallel to the atom's spin.", "The dipolar part is summed over the spin density of the run without spin–orbit coupling. It leaves out each atom's field on itself, taking an atom to be all the points that lie nearest to it. With touching spheres as the atoms, it would be +0.013 meV per magnetic atom, in place of +0.012.", "In its projected form, r²SCAN sees the spin density only along the direction that is being tested, so a tilt of the spins away from that direction has no exchange field.", "The finest k-mesh has 4,000 points. The directions' energies are summed on it by tetrahedra, which have no smearing but converge more slowly with the k-mesh. The density, the spin and orbital moments and the elements' shares have a Gaussian smearing of 0.1 eV. The PAW data and the cutoff, of 528 eV, are the defaults of the DFT code."]}, "run_times": {"this_property": ["r²SCAN single point (8 atoms, 500 k-points, spin-polarised): 16 s on 4 vCPUs (AMD EPYC).", "NumPy and SciPy, dipolar sum over the spin density: 2 s on 4 vCPUs (AMD EPYC).", "r²SCAN single point with force-theorem magnetic anisotropy, continued from the converged state (8 atoms, 500 k-points, 4,000-point k-mesh for the non-self-consistent bands, spin-polarised): 2.9 min on 4 vCPUs (AMD EPYC).", "Together these used 13 vCPU-minutes."]}}